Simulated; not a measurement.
{"formula": "PbCeTeO6", "space_group": "P-31c", "property": "effective masses", "method": {"name": "r²SCAN without spin–orbit coupling or phonons, as the bare bands' conductivity masses, averaged over each edge's carriers at 300 K", "program": "The DFT code and BoltzTraP2 26.3.1"}, "notes": ["A carrier's mass is the harmonic mean over directions.", "The distance to the next band is the least at one k-point, among the states within 0.1 eV of the edge.", "A density-of-states mass gives the effective density of states at 300 K, and can lie under the conductivity mass where a band isn't parabolic.", "Spin–orbit coupling on its heavy atoms can change the masses markedly.", "Values are capped at 50 mₑ. A heavier mass is only rough, and the interpolation's noise can make it far too light.", "The remaining notes are on the crystal's structure and ground state.", "The gap in r²SCAN is typically 20 to 30% too narrow, by our tests."], "caution": "Some of these results are doubtful; see the notes after them.", "values": {"electron_mass_mₑ": "over 50", "electron_masses_by_direction_mₑ": {"in the ab plane": "over 50", "along c": "over 50"}, "electron_density_of_states_mass_mₑ": 34, "effective_density_of_conduction_states_at_300_K_per_cm3": 5.1e+21, "conduction_bottom_at": "Γ", "distance_to_the_next_conduction_band_eV": 0.0, "hole_mass_mₑ": 0.84, "hole_masses_by_direction_mₑ": {"in the ab plane": 0.9, "along c": 0.74}, "hole_density_of_states_mass_mₑ": 0.81, "effective_density_of_valence_states_at_300_K_per_cm3": 1.8e+19, "valence_top_at": "Γ", "distance_to_the_next_valence_band_eV": 0.81}, "structure": {"cell": {"a": 5.71, "c": 10.093}, "sites": [["Pb", "2b", 0, 0, 0], ["Ce", "2c", "1/3", "2/3", 0.25], ["Te", "2d", "2/3", "1/3", 0.25], ["O", "12i", 0.0432, 0.3941, 0.6434]], "relaxed_in": "r²SCAN", "starting_structure": "a calculated one from the Alexandria database"}, "ground_state": {"method": "r²SCAN", "program": "dft", "energy_above_hull_meV_per_atom": 100, "magnetic_order": "none"}, "notes_on_the_results": {"notes": ["Electrons, whose edge lies at Γ: 170 mₑ in the ab plane and 330 along c, with a harmonic mean of 200. Their density-of-states mass, with all bands and valleys, is 34.4 mₑ. At the edge's own wavevector, the next band lies 0.03 eV higher. Among the states within 0.1 eV of the edge, that vertical distance falls to zero.", "The gap of these bands, 1.50 eV, is well under HSE06's with spin–orbit coupling, 2.72, so their edges may be other states than the real ones, or have other shapes.", "The conduction band may be cerium's 4f, which r²SCAN misplaces."], "on_the_method": {"known_error": "We have no test on bands as narrow as its electrons', whose masses depend strongly on the functional, and whose real carriers often hop as small polarons."}}, "run_times": {"this_property": ["r²SCAN single point with band energies, 2 runs (18 atoms, 48 k-points): 28 s (bands at 1 k-point) and 33 s (bands at 35 k-points) on 4 vCPUs (Intel Xeon).", "r²SCAN single point with band energies, 4 runs (18 atoms, 48 k-points): from 9 s (bands at 117 k-points) to 28 s (bands at 320 k-points) on 16 vCPUs (Intel Xeon), summing to 82 s.", "BoltzTraP2, band interpolation and Boltzmann transport (18 atoms, 12 bands, 193 irreducible k-points): 6 s on 4 vCPUs (Intel Xeon).", "Together these used 26 vCPU-minutes."]}}